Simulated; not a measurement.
{"formula": "LiNd2HO3", "space_group": "Immm", "property": "large polarons", "method": {"name": "r²SCAN, by Fröhlich's model and Feynman's solution of it, from the band masses, the Born charges and the vibrations at Γ", "program": "our DFT code", "known_error": "In our tests on six simple semiconductors and halides, the electrons' coupling lay within 20% of the value that follows from measurements in five (listed by Devreese, arXiv:cond-mat/0004497) and was half of it in CuCl (whose measured phonon we took from memory), and holes, edges of d or f bands and compounds of Pb, Bi or Po weren't tested; none of those tests used our PAW files with 4f in the core."}, "notes": ["With 4f held in the core, the band edges are those of the other electrons, and the real crystal may have a 4f level between them.", "Masses are in electron masses, at the polar phonons' energy from each band edge, and α is the Fröhlich coupling. The model leaves out short-range forces, which can trap a carrier whatever its α.", "Here k is in the reciprocal vectors of the cell that is given.", "The remaining notes are on the crystal's structure and ground state.", "Nd is calculated as trivalent, with its 4f electrons held in the core, so their moment and levels are left out. Its PAW file is pslibrary's, regenerated with an added f projector that was set by agreement with VASP.", "The gap in r²SCAN is usually too narrow, but the 4f levels that are left out, above all Pr's and Tb's, can really lie inside a wide gap, and make the real one narrower still."], "structure": {"cell": {"a": 3.488, "b": 3.685, "c": 12.669}, "sites": [["Li", "2a", 0, 0, 0], ["Nd", "4i", 0, 0, 0.3642], ["O", "2d", 0.5, 0, 0.5], ["O", "4i", 0, 0, 0.176], ["H", "2b", 0, 0.5, 0.5]], "relaxed_in": "r²SCAN", "starting_structure": "a calculated one from the Materials Project"}, "values": {"electron_frohlich_coupling": 1.68, "electron_polaron_binding_meV": 116, "electron_polaron_mass_m_e": 0.71, "hole_frohlich_coupling": 2.63, "hole_polaron_binding_meV": 188, "hole_polaron_mass_m_e": 2.0, "mean_longitudinal_polar_phonon_meV": 68}, "ground_state": {"method": "r²SCAN", "program": "our DFT code", "energy_above_hull_meV_per_atom": 0, "magnetic_order_without_4f_moments": "none"}, "notes_on_the_results": {"notes": ["ε∞ is 4.94 and ε₀ is 24.5, and 1/ε∞ − 1/ε₀, as a mean over directions, is 0.162. The longitudinal polar modes that screen most lie between 51 and 114 meV.", "Electrons, at a point near k = (0, 0, 0.5): the conductivity mass is 0.51, and α uses ⟨√m⟩² = 0.52. Summed over the polar modes, α is 1.68, and with a mean phonon of 68 meV the length √(ħ/2mω) is 10.4 Å. The polaron is bound by 116 meV, and its mass is 0.71.", "Holes, at the zone-boundary point k = (0, 0.5, 0.5): the conductivity mass is 0.90, and α uses ⟨√m⟩² = 1.3. Summed over the polar modes, α is 2.63, and with a mean phonon of 69 meV the length √(ħ/2mω) is 6.4 Å. The polaron is bound by 188 meV, and its mass is 2.0. With the band's anisotropy, the coupling is taken to add to the polaron's mass as α = 3.63 would in a round band. By direction and band, the masses run from about 0.61 to 38 or more, so one mass stands for them only roughly."]}, "run_times": {"this_property": ["Our DFT code, r²SCAN DFPT Γ-point phonons, permittivity and Born charges with their ground state (7 atoms, 144 k-points, 192-point k-mesh for the field's response in a reduced basis, 448-point k-mesh for the sum of the electric susceptibility): 97 s on 16 vCPUs (AMD EPYC).", "Our DFT code, r²SCAN single point with band energies, 2 runs (7 atoms, 144 k-points, bands at 105 k-points): 8 s each on 4 vCPUs (AMD EPYC).", "Together these used 27 vCPU-minutes."]}}